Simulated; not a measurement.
{"subject": "Diffusion of one Mn adatom at an A step (with a square microfacet) of Cu(111)", "series": ["Adatoms at an A step (with a square microfacet) of Cu(111), in which the adatom changes", "Mn adatoms at an A step (with a square microfacet) of metals' close-packed faces, in which the substrate's metal changes"], "substrate": "The cell has Cu₈₀ and one adatom, in 10.07 × 10.38 Å at 90°, and is 23.7 Å high. It was cut from the fcc crystal (a = 3.561 Å in r²SCAN+rVV10), with close-packed rows along x, and its lowest 40 atoms are held. The slab is the vicinal (3 2 2) face, whose straight steps have no kinks and lie only four or five rows apart. The clean slab was relaxed in each semilocal method, also from one random shake, which found nothing lower by over 0.02 eV. No other reconstruction was tried, whatever the real face does.", "method": {"r²SCAN+rVV10": "Plane-wave PAW in the DFT code, with a cutoff of 510 eV (the middle of a smooth one), 3 × 3 k-points centred on Γ, Gaussian smearing of 0.15 eV extrapolated to zero, and a dipole correction. Spin is collinear, with a free moment. Each site and saddle is converged to 0.03 eV/Å on DFT's own forces, and each saddle's DFT curvature along its path is negative or nearly zero, unless a doubt says otherwise. Forces had an SCF tolerance of 1e-6 eV an atom, which is looser than the default. Each energy had the default, and the program's search for lower electronic states.", "PBEsol": "Converged in the same way at its own lattice constant (+0.1%), with a cutoff of 420 eV. Its points began at r²SCAN+rVV10's, and it had no search of its own for other sites or paths.", "RPBE": "Converged in the same way at its own lattice constant (+3.2%), with a cutoff of 420 eV. Its points began at r²SCAN+rVV10's, and it had no search of its own for other sites or paths.", "search": "The learned potential PET-OMat-S v1.0.0, corrected to this case's 28 r²SCAN+rVV10 points, proposed the structures. From 18 unlike places it found 5 sites and traced 3 paths between sites, and 1 exchange with one surface atom, of which DFT followed the lowest if it came within about 0.6 eV of the hops. Every energy here is DFT's, but which sites a saddle joins, and the stability of each point in other directions, rest on that corrected potential.", "left_out": "The energies have no zero-point or thermal part, and no spin–orbit coupling. The cell is neutral, and the surface has no defects but those named."}, "known_errors": ["Against 5 measured barriers along steps, r²SCAN+rVV10's median error is 35% (0.27 eV), and against 10 measured Ehrlich–Schwoebel barriers it is 0.15 eV (120% of their mean size), with 0.68 eV the worst. PBEsol's are 39% and 136%, and RPBE's 30% and 98%. Always guessing the median measured value would err by 18% and 0.05 eV (44%), so both miss our marks. It was noticed afterwards that one measured descent probably counts from a trap at the step's brink. Counted so, r²SCAN+rVV10's median error falls to 0.10 eV (85%), which still misses. Real steps have kinks, at which descent can be easier. On flat faces, mostly of metals, r²SCAN+rVV10's barriers have a median error of 26% against 87 measurements, which misses our mark of 20%.", "Against 26 measured adsorption energies of metal atoms, nearly all on metals, r²SCAN+rVV10's median error is 26% (0.53 eV; always guessing the measured median gives 15%), and it binds too strongly in 21. That misses our mark of 10%.", "A harder search from other starts, begun on another potential, was made for 7 random cases of this sort (1 slower one had not ended, and may do worse). It changed none of 27 barriers by over 0.03 eV, and 1 more had a value in only one of the searches. Rearranged structures are only met by chance, and it met one over 0.1 eV below the usual search's lowest in none of those cases.", "In 4 random cases at steps, one more layer with a finer k-mesh and more vacuum changed barriers by a mean of 0.02 eV (4% of their mean size) and at most 0.05 eV, and adsorption energies by a mean of 0.01 eV (1% or less of their mean size) and at most 0.01 eV. It changed one case's Ehrlich–Schwoebel barriers by more, from +0.09 to -0.06 eV by a hop, and from -0.07 to -0.16 by exchange. Wider terraces weren't tried. "], "meanings": "An adsorption energy is from the clean slab and the free atom, and is negative where the atom binds. The terrace's hop runs along the step, between the first and second rows behind the edge's own. A barrier for descending counts from the lowest site at the brink, or from the terrace's if the brink has none. An Ehrlich–Schwoebel barrier is the descent's saddle less that of the terrace's hop. In an exchange the adatom takes the place of an atom of the edge, and pushes it out to the step's foot. Exchange on the terrace and along the foot isn't covered, though on some (100) faces it is the terrace's easier move.", "energies_eV": {"barrier for hopping on the terrace": {"r²SCAN+rVV10": 0.033, "PBEsol": 0.034, "RPBE": 0.03}, "barrier for hopping along the step's foot": {"r²SCAN+rVV10": 0.237, "PBEsol": 0.279, "RPBE": 0.24}, "barrier for descending by a hop": {"r²SCAN+rVV10": 0.551, "PBEsol": 0.607, "RPBE": 0.478}, "Ehrlich–Schwoebel barrier, by a hop": {"r²SCAN+rVV10": 0.552, "PBEsol": 0.598, "RPBE": 0.459}, "barrier for descending by exchange": {"r²SCAN+rVV10": 0.435, "PBEsol": 0.372, "RPBE": 0.309}, "Ehrlich–Schwoebel barrier, by exchange": {"r²SCAN+rVV10": 0.435, "PBEsol": 0.363, "RPBE": 0.29}, "energy at the step's foot, from the terrace": {"r²SCAN+rVV10": -0.637, "PBEsol": -0.714, "RPBE": -0.562}, "adsorption energy at the step's foot": {"r²SCAN+rVV10": -3.351, "PBEsol": -3.593, "RPBE": -2.607}}, "agreement_between_methods": ["The barrier for hopping along the step's foot spans 0.042 eV among these 3 methods, or 17% of their mean size.", "The adsorption energy at the step's foot spans 0.986 eV among these 3 methods, or 31% of their mean size.", "Of descent by a hop and descent by exchange, descent by exchange is lower in r²SCAN+rVV10, PBEsol and RPBE.", "They agree on the sign of each energy that more than one of them gives."], "rates_per_second": {"about": "At 25, 100, 250 and 400 °C, for crossing one copy of that saddle from the site that its barrier counts from, by transition-state theory with no tunnelling or recrossing. Every method takes r²SCAN+rVV10's prefactors, which treat the adatom alone, on a held slab, as a quantum harmonic oscillator. The prefactors haven't been checked against measurements, and an error of 0.1 eV in a barrier changes a rate 49-fold at 25 °C and 5.6-fold at 400 °C.", "hopping on the terrace": {"prefactor": "1.6e12, 1.6e12, 1.6e12, 1.6e12 (from vibrations of 2.0, 2.5 and 5.5 THz at the site, and 3.0 and 5.6 THz across the saddle)", "note": "The barrier is under 3 kT from 25 °C in r²SCAN+rVV10, PBEsol and RPBE. The motion is then no longer by separate hops, and the rate is only a scale.", "r²SCAN+rVV10": "4.4e11, 5.7e11, 7.6e11, 8.9e11", "PBEsol": "4.2e11, 5.5e11, 7.4e11, 8.8e11", "RPBE": "4.9e11, 6.2e11, 8.1e11, 9.4e11", "fastest_over_slowest": "1.2, 1.1, 1.1, 1.1"}, "hopping along the step's foot": {"prefactor": "3.2e12, 3.2e12, 3.2e12, 3.2e12 (from vibrations of 2.8, 4.1 and 5.1 THz at the site, and 3.5 and 5.4 THz across the saddle)", "r²SCAN+rVV10": "3.2e8, 2.0e9, 1.7e10, 5.3e10", "PBEsol": "6.2e7, 5.5e8, 6.5e9, 2.6e10", "RPBE": "2.8e8, 1.8e9, 1.6e10, 5.1e10", "fastest_over_slowest": "5.1, 3.7, 2.5, 2.1"}, "descending by a hop": {"prefactor": "1.9e12, 1.9e12, 1.9e12, 1.9e12 (from vibrations of 1.9, 2.5 and 5.5 THz at the site, and 2.7 and 5.1 THz across the saddle)", "r²SCAN+rVV10": "9.5e2, 7.0e4, 9.5e6, 1.5e8", "PBEsol": "1.1e2, 1.2e4, 2.8e6, 5.5e7", "RPBE": "1.6e4, 6.8e5, 4.8e7, 5.1e8", "fastest_over_slowest": "1.5e2, 55, 17, 9.2"}, "descending by exchange": {"prefactor": "1.6e12, 1.6e12, 1.6e12, 1.6e12 (assumed to be that for hopping on the terrace, so these rates may be tenfold off or more)", "r²SCAN+rVV10": "7.0e4, 2.1e6, 1.0e8, 8.7e8", "PBEsol": "8.1e5, 1.5e7, 4.1e8, 2.6e9", "RPBE": "9.4e6, 1.1e8, 1.7e9, 7.7e9", "fastest_over_slowest": "1.3e2, 50, 16, 8.8"}}, "sites_and_saddles_in_r²SCAN+rVV10": {"terrace site": {"nearest_neighbours_A": "2 Cu at 2.45, 1 Cu at 2.51", "distance_beyond_the_edge's_row_A": -3.68, "height_over_the_edge's_row_A": 2.02, "most_displaced_atom_of_the_slab": "Cu, by 0.06 Å", "adatom's_Bader_charge_e": 0.59, "adatom's_Hirshfeld_moment_muB": 4.86, "cell's_moment_muB": 4.9, "change_in_the_work_function_eV": -0.62, "atoms_around_the_adatom_A": "Mn 0.00 0.00 0.00; Cu -1.29 0.20 -2.07; Cu 1.30 0.20 -2.07; Cu 0.01 -1.93 -1.59; Cu 0.01 2.29 -2.39; Cu -2.50 -1.90 -1.57; Cu 2.51 -1.90 -1.57; Cu -2.52 2.32 -2.43"}, "saddle on the terrace": {"energy_over_the_terrace_site_eV": 0.033, "nearest_neighbours_A": "1 Cu at 2.40, 1 Cu at 2.41, 1 Cu at 2.78", "distance_beyond_the_edge's_row_A": -3.18, "height_over_the_edge's_row_A": 2.02, "most_displaced_atom_of_the_slab": "Cu, by 0.10 Å", "adatom's_Bader_charge_e": 0.59, "adatom's_Hirshfeld_moment_muB": 4.86, "cell's_moment_muB": 4.91, "change_in_the_work_function_eV": -0.63, "adatom's_rough_share_of_the_motion_along_the_path": 0.98, "atoms_around_the_adatom_A": "Mn 0.00 0.00 0.00; Cu 0.60 0.72 -2.21; Cu -0.73 -1.50 -1.74; Cu 1.79 -1.39 -1.62; Cu -1.91 0.67 -2.06; Cu 3.09 0.69 -2.11; Cu 0.56 -3.52 -1.33; Cu -0.69 2.80 -2.52; Cu -3.22 -1.43 -1.68; Cu 0.56 -1.16 -3.86"}, "site at the brink": {"energy_over_the_terrace_site_eV": 0.033, "nearest_neighbours_A": "2 Cu at 2.45, 1 Cu at 2.53", "distance_beyond_the_edge's_row_A": -1.49, "height_over_the_edge's_row_A": 2.03, "most_displaced_atom_of_the_slab": "Cu, by 0.05 Å", "adatom's_Bader_charge_e": 0.56, "adatom's_Hirshfeld_moment_muB": 4.88, "cell's_moment_muB": 4.91, "change_in_the_work_function_eV": -0.64, "atoms_around_the_adatom_A": "Mn 0.00 0.00 0.00; Cu -1.29 0.23 -2.07; Cu 1.30 0.23 -2.07; Cu 0.00 -1.89 -1.68; Cu 0.00 2.32 -2.42; Cu -2.50 -1.85 -1.65; Cu 2.51 -1.85 -1.65"}, "saddle of the descent by a hop": {"energy_over_the_terrace_site_eV": 0.584, "nearest_neighbours_A": "2 Cu at 2.43", "distance_beyond_the_edge's_row_A": 1.04, "height_over_the_edge's_row_A": 1.77, "most_displaced_atom_of_the_slab": "Cu, by 0.03 Å", "adatom's_Bader_charge_e": 0.51, "adatom's_Hirshfeld_moment_muB": 5.07, "cell's_moment_muB": 5.07, "change_in_the_work_function_eV": -0.6, "adatom's_rough_share_of_the_motion_along_the_path": 0.96, "atoms_around_the_adatom_A": "Mn 0.00 0.00 0.00; Cu 1.27 0.67 -1.95; Cu -1.27 0.67 -1.95; Cu 0.00 2.77 -2.26; Cu 1.26 -1.27 -3.50; Cu -1.26 -1.27 -3.50; Cu 0.00 0.87 -4.04"}, "saddle of the descent by exchange": {"energy_over_the_terrace_site_eV": 0.468, "nearest_neighbours_A": "1 Cu at 2.40, 1 Cu at 2.46, 1 Cu at 2.50, 1 Cu at 2.79", "distance_beyond_the_edge's_row_A": -0.64, "height_over_the_edge's_row_A": 1.52, "most_displaced_atom_of_the_slab": "Cu, by 1.18 Å, with its neighbours 1 Cu at 2.25, 1 Cu at 2.38, 1 Mn at 2.40, 1 Cu at 2.62 Å", "adatom's_Bader_charge_e": 0.57, "adatom's_Hirshfeld_moment_muB": 4.66, "cell's_moment_muB": 4.75, "change_in_the_work_function_eV": -0.4, "adatom's_rough_share_of_the_motion_along_the_path": 0.25, "atoms_around_the_adatom_A": "Mn 0.00 0.00 0.00; Cu -0.51 -2.00 -1.21; Cu 1.21 1.23 -1.75; Cu -1.33 1.23 -1.73; Cu 2.30 -0.90 -1.28; Cu -2.57 -0.83 -1.24; Cu 1.17 -0.75 -3.40; Cu -1.28 -0.74 -3.37; Cu -0.05 3.29 -2.13; Cu -0.06 1.42 -3.86"}, "site at the step's foot": {"energy_over_the_terrace_site_eV": -0.637, "nearest_neighbours_A": "2 Cu at 2.52, 1 Cu at 2.53, 2 Cu at 2.61", "distance_beyond_the_edge's_row_A": 2.33, "height_over_the_edge's_row_A": 0.08, "most_displaced_atom_of_the_slab": "Cu, by 0.05 Å", "adatom's_Bader_charge_e": 0.64, "adatom's_Hirshfeld_moment_muB": 4.64, "cell's_moment_muB": 4.75, "change_in_the_work_function_eV": -0.28, "atoms_around_the_adatom_A": "Mn 0.00 0.00 0.00; Cu 0.00 -1.82 -1.73; Cu 1.29 0.32 -2.15; Cu -1.30 0.32 -2.14; Cu 1.25 2.23 -0.51; Cu -1.25 2.23 -0.51; Cu 2.50 -1.80 -1.70; Cu -2.51 -1.80 -1.70; Cu 0.00 2.48 -2.62"}, "saddle along the step's foot": {"energy_over_the_terrace_site_eV": -0.4, "nearest_neighbours_A": "1 Cu at 2.40, 1 Cu at 2.57, 2 Cu at 2.62", "distance_beyond_the_edge's_row_A": 2.64, "height_over_the_edge's_row_A": 0.07, "most_displaced_atom_of_the_slab": "Cu, by 0.15 Å", "adatom's_Bader_charge_e": 0.65, "adatom's_Hirshfeld_moment_muB": 4.74, "cell's_moment_muB": 4.82, "change_in_the_work_function_eV": -0.32, "adatom's_rough_share_of_the_motion_along_the_path": 0.94, "atoms_around_the_adatom_A": "Mn 0.00 0.00 0.00; Cu -0.01 0.65 -2.31; Cu 0.00 2.51 -0.58; Cu 1.24 -1.51 -1.74; Cu -1.25 -1.51 -1.74; Cu 2.50 0.61 -2.13; Cu -2.51 0.61 -2.13; Cu 2.49 2.53 -0.56; Cu -2.50 2.53 -0.56; Cu 0.00 -3.62 -1.34; Cu 1.26 2.78 -2.67; Cu -1.27 2.78 -2.67; Cu 0.00 -1.18 -3.95"}}, "clean_surface": {"work_function_eV": {"r²SCAN+rVV10": 4.75, "PBEsol": 4.77, "RPBE": 4.43}}, "free_atom": {"moment_muB": {"r²SCAN+rVV10": 5.0, "PBEsol": 5.0, "RPBE": 5.0}}, "run_times": ["r²SCAN+rVV10 relaxation of a bulk metal in the DFT code (1 atoms): 8 s on 8 vCPUs (AMD EPYC).", "r²SCAN+rVV10 relaxation of a clean slab (80 atoms): 405 s on 16 vCPUs (AMD EPYC).", "search for sites and paths on the learned potential PET-OMat-S v1.0.0 (81 atoms): 148 s on 8 vCPUs (AMD EPYC).", "r²SCAN+rVV10 single points that steer the search in the DFT code, 7 runs (81 atoms): 130 to 413 s each on 16 vCPUs (AMD EPYC, AMD EPYC 9755, Intel Xeon).", "search for sites and paths on the learned potential PET-OMat-S v1.0.0, corrected to the DFT points so far, 4 runs (81 atoms): 105 to 287 s each on 8 vCPUs (AMD EPYC).", "r²SCAN+rVV10 points that settle a minimum, and its search for lower states, in the DFT code, 4 runs (81 atoms): 316 to 760 s each on 16 vCPUs (AMD EPYC, Intel Xeon).", "r²SCAN+rVV10 points that settle a saddle, and its search for lower states, in the DFT code, 4 runs (81 atoms): 747 to 1,684 s each on 16 vCPUs (AMD EPYC, Intel Xeon).", "r²SCAN+rVV10 single point of a clean slab, with the search for lower states, in the DFT code (80 atoms): 692 s on 16 vCPUs (Intel Xeon).", "r²SCAN+rVV10 states of a free atom in the DFT code (1 atoms): 39 s on 8 vCPUs (AMD EPYC).", "r²SCAN+rVV10 single points for the adatom's vibrations in the DFT code, 6 runs (81 atoms): 1,207 to 1,436 s each on 16 vCPUs (AMD EPYC 9755, Intel Xeon).", "PBEsol relaxation of a bulk metal in the DFT code (1 atoms): 7 s on 8 vCPUs (AMD EPYC).", "PBEsol relaxation of a clean slab, 2 runs (80 atoms): 28 to 211 s each on 16 vCPUs (AMD EPYC).", "PBEsol single point of a clean slab, with the search for lower states, in the DFT code (80 atoms): 246 s on 16 vCPUs (AMD EPYC).", "PBEsol states of a free atom in the DFT code (1 atoms): 10 s on 8 vCPUs (AMD EPYC).", "PBEsol points that settle a minimum, and its search for lower states, in the DFT code, 3 runs (81 atoms): 280 to 484 s each on 16 vCPUs (AMD EPYC).", "PBEsol points that settle a saddle, and its search for lower states, in the DFT code, 4 runs (81 atoms): 382 to 1,217 s each on 16 vCPUs (AMD EPYC, Intel Xeon).", "RPBE relaxation of a bulk metal in the DFT code (1 atoms): 6 s on 8 vCPUs (AMD EPYC).", "RPBE relaxation of a clean slab, 2 runs (80 atoms): 34 to 251 s each on 16 vCPUs (AMD EPYC).", "RPBE single point of a clean slab, with the search for lower states, in the DFT code (80 atoms): 239 s on 16 vCPUs (AMD EPYC).", "RPBE states of a free atom in the DFT code (1 atoms): 13 s on 8 vCPUs (AMD EPYC).", "RPBE points that settle a minimum, and its search for lower states, in the DFT code, 3 runs (81 atoms): 384 to 682 s each on 16 vCPUs (AMD EPYC, Intel Xeon).", "RPBE points that settle a saddle, and its search for lower states, in the DFT code, 4 runs (81 atoms): 373 to 688 s each on 16 vCPUs (AMD EPYC, Intel Xeon)."]}